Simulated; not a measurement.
{"formula": "Er3Al5O12", "space_group": "Ia-3d", "property": "elastic stiffness", "method": {"name": "r²SCAN, from the stresses under strains of about 1% with the atoms relaxed, at 0 K", "program": "our DFT code", "known_error": "In our tests of r²SCAN on semiconductors and insulators without moments, the bulk modulus was typically 6% from the measured one (167 crystals), and the shear modulus 4%, mostly too high (57)."}, "notes": ["The constants are the independent ones, in Voigt's notation.", "The first three moduli are a polycrystal's, as Hill's means of Reuss's and Voigt's bounds, and they give the sound speeds and the Debye temperature. The hydrostatic bulk modulus is a single crystal's, in the limit of zero pressure. The minimum conductivity is Cahill's estimate of what vibrations alone would carry in the same solid fully disordered, at high temperature, and isn't the crystal's.", "An elastically stable crystal can still have unstable vibrations.", "With 4f held in the core, any softening from those electrons' order or their response to a strain is left out. In our tests on 19 such crystals of trivalent lanthanides, eight of them elements, the bulk modulus was typically 4% from the measured one.", "The remaining notes are on the crystal's structure and ground state.", "Er is calculated as trivalent, with its 4f electrons held in the core, so their moment and levels are left out. Its PAW file is pslibrary's, regenerated with an added f projector that was set by agreement with VASP.", "The gap in r²SCAN is usually too narrow, but the 4f levels that are left out, above all Pr's and Tb's, can really lie inside a wide gap, and make the real one narrower still."], "values": {"bulk_modulus_GPa": 194, "shear_modulus_GPa": 117, "young_modulus_GPa": 293, "poisson_ratio": 0.25, "elastically_stable": true, "elastic_constants_GPa": {"C11": 347, "C12": 118, "C44": 119}, "density_g_per_cm3": 6.48, "hydrostatic_bulk_modulus_GPa": 194, "bulk_modulus_bounds_GPa": [194, 194], "shear_modulus_bounds_GPa": [117, 117], "universal_anisotropy_index": 0.0, "bulk_over_shear_modulus": 1.66, "young_moduli_along_x_y_z_GPa": [287, 287, 287], "linear_compressibilities_along_x_y_z_per_TPa": [1.71, 1.71, 1.71], "longitudinal_sound_speed_km_per_s": 7.35, "transverse_sound_speed_km_per_s": 4.25, "mean_sound_speed_km_per_s": 4.72, "debye_temperature_K": 639, "minimum_lattice_thermal_conductivity_W_per_m_K": 1.8}, "measured": ["Measured: Debye temperature 630 K.", "Measured: density 6.43 g/cm³ (garnet).", "Measured: density 6.4 g/cm³ (garnet, from lattice constants).", "Measured: density 6.397 g/cm³ (garnet)."], "structure": {"cell": {"a": 11.932}, "sites": [["Er", "24c", 0.125, 0, 0.25], ["Al", "16a", 0, 0, 0], ["Al", "24d", 0.375, 0, 0.25], ["O", "96h", 0.0301, 0.0517, 0.6493]], "relaxed_in": "r²SCAN", "starting_structure": "a measured one from the Crystallography Open Database"}, "ground_state": {"method": "r²SCAN", "program": "our DFT code", "energy_above_hull_meV_per_atom": 0, "magnetic_order_without_4f_moments": "none"}, "run_times": {"this_property": ["Our DFT code, r²SCAN relaxation in a fixed cell for the elastic constants, 2 runs (80 atoms, 3×3×3 k-mesh, 5 steps): 51 to 53 s each on 16 vCPUs (Intel Xeon)."]}}